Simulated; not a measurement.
{"formula": "KGdTe2", "space_group": "R-3m", "property": "lattice thermal conductivity", "of": {"temperature_K": 300}, "method": {"name": "the phonons' Boltzmann equation with three-phonon, four-phonon and isotope scattering but none by spins, and wave-like tunnelling between branches, on forces from r²SCAN+rVV10", "program": "The DFT code, phono3py 4.13 and FourPhonon 1.3, with our own scripts for the force constants", "known_error": "In our test of r²SCAN near 300 K on 44 crystals that are bonded in three dimensions, it lay typically 13% above single crystals' measured values and 50% above polycrystals', and one in ten was off by a factor of 2. None of those was a metal or a magnet, or held hydrogen."}, "notes": ["The conductivity is a mean over directions, for the perfect lattice as it is at 0 K, whether or not that survives to this temperature.", "The force constants were fitted to the forces in 78 randomly displaced supercells, with Born charges found by perturbation theory with PBEsol, on the crystal as relaxed in that.", "The strongest bonds set the cubic forces' share, which says little of a loosely held atom.", "The carriers' medians are weighted by the heat that each mode carries, and that of the free path needn't be the product of the other two. These medians follow whichever modes still carry the heat, so more scattering can raise them.", "Branches are counted from the lowest at each wavevector.", "The phonons' mesh has 3,969 wavevectors, and a listed mode's share of the heat is that of all its equivalent wavevectors together. The modes nearest Γ also stand for the longer waves that the mesh misses, so their shares, and those of the lowest frequencies, depend on the mesh.", "Tunnelling between branches is in the conductivity, and is left out of the shares of the heat and of the medians.", "The heat capacity and the diffusivity too are the vibrations' alone.", "Wavevectors q are in the reciprocal axes of the conventional cell.", "The values leave out spin–orbit coupling.", "The remaining notes are on the crystal's structure and ground state.", "The gap in r²SCAN+rVV10 is typically 20 to 30% too narrow, by our tests.", "With spin–orbit coupling a gap in r²SCAN+rVV10 is usually too narrow, so it needn't be nearer the real one than the gap without.", "r²SCAN+rVV10 can choose the wrong magnetic order, or give one to a crystal that really has none."], "caution": "Some of these results are doubtful; see the notes after them.", "values": {"conductivity_W_per_m_K": 3.2, "conductivity_by_axis_W_per_m_K": {"a": 3.8, "b": 3.8, "c": 2.0}, "isotopically_pure_conductivity_W_per_m_K": 3.3, "conductivity_in_100_nm_grains_W_per_m_K": 2.5, "conductivity_by_axis_within_one_100_nm_grain_W_per_m_K": {"a": 3.0, "b": 3.0, "c": 1.6}, "frequency_below_which_heat_is_carried_in_100_nm_grains_cm-1": {"50%": 55, "90%": 110}, "percent_of_heat_by_the_lowest_three_branches_in_100_nm_grains": 70, "lattice_thermal_diffusivity_mm2_per_s": 2.8, "isochoric_heat_capacity_MJ_per_m3_K": 1.14, "heat_carriers": {"median_free_path_nm": 21, "median_speed_km_per_s": 1.4, "median_lifetime_ps": 14, "percent_of_heat_capacity_that_carries_half_the_heat": 6.6}, "frequency_below_which_heat_is_carried_cm-1": {"50%": 51, "90%": 106}, "percent_of_heat_by_frequency_cm-1": {"0 to 20": 12, "20 to 40": 21, "40 to 60": 29, "60 to 80": 13, "80 to 100": 11, "100 to 120": 9, "over 120": 5}, "percent_of_heat_by_branch": {"1": 23, "2": 24, "3": 27, "4": 5, "5": 5, "6": 5, "7 to 12": 11}, "modes_that_carry_the_most_heat": [{"branch": 1, "at": "q = (0, 1/21, 1/3)", "equivalent_wavevectors": 6, "frequency_cm-1": 11, "speed_km_per_s": 1.9, "lifetime_ps": 180, "percent_of_heat": 1.5}, {"branch": 3, "at": "q = (1/21, 0, 0)", "equivalent_wavevectors": 6, "frequency_cm-1": 14, "speed_km_per_s": 3.5, "lifetime_ps": 44, "percent_of_heat": 1.3}, {"branch": 2, "at": "q = (1/21, 0, 1/3)", "equivalent_wavevectors": 6, "frequency_cm-1": 11, "speed_km_per_s": 1.9, "lifetime_ps": 130, "percent_of_heat": 1.1}, {"branch": 2, "at": "q = (1/21, 0, 0)", "equivalent_wavevectors": 6, "frequency_cm-1": 8, "speed_km_per_s": 2.2, "lifetime_ps": 81, "percent_of_heat": 0.9}, {"branch": 3, "at": "q = (0, 0, 1/3)", "equivalent_wavevectors": 2, "frequency_cm-1": 14, "speed_km_per_s": 2.9, "lifetime_ps": 99, "percent_of_heat": 0.9}, {"branch": 3, "at": "q = (1/21, 1/21, 0)", "equivalent_wavevectors": 6, "frequency_cm-1": 24, "speed_km_per_s": 3.3, "lifetime_ps": 28, "percent_of_heat": 0.6}, {"branch": 2, "at": "q = (2/21, 0, 1/3)", "equivalent_wavevectors": 6, "frequency_cm-1": 15, "speed_km_per_s": 1.6, "lifetime_ps": 120, "percent_of_heat": 0.6}, {"branch": 1, "at": "q = (1/21, 0, 1/3)", "equivalent_wavevectors": 6, "frequency_cm-1": 10, "speed_km_per_s": 1.5, "lifetime_ps": 100, "percent_of_heat": 0.6}], "heat_capacity_weighted_anharmonic_linewidth_percent_of_frequency": 1.4, "cubic_forces_at_classical_thermal_displacements_percent_of_harmonic": 22, "four_phonon_percent_of_heat_carrying_phonons_scattering": 12, "tunnelling_percent_of_conductivity": 3}, "structure": {"cell": {"a": 4.501, "c": 24.287}, "sites": [["K", "3a", 0, 0, 0], ["Gd", "3b", 0, 0, 0.5], ["Te", "6c", 0, 0, 0.2378]], "relaxed_in": "r²SCAN+rVV10", "starting_structure": "a measured one from the Crystallography Open Database"}, "ground_state": {"method": "r²SCAN+rVV10", "program": "dft", "energy_above_hull_meV_per_atom": 0, "magnetic_order": "antiferromagnetic"}, "notes_on_the_results": {"notes": ["The forces are those of the antiferromagnetic state that was calculated, at 0 K. Its spins then have less symmetry than the crystal, so the fit averages the force constants over their domains, and misses the harmonic forces by 1.0%. Heat that the spins carry is left out, and so is their scattering of phonons. That scattering would lower the lattice's part, above all where the spins are disordered. In our test at 300 K, MnF₂, MnO and MnTe, and NiO and Fe₂O₃ with a U, came out at 0.7 to 1.4 times their measured conductivities, but Cr₂O₃ at 3.4 times.", "The conductivity would be 18% higher without four-phonon scattering, and 2% lower in the relaxation-time approximation.", "Our own correction for the longest sound waves, which phono3py's mesh samples poorly, gives 3% of the conductivity.", "The grains' walls are taken to scatter every phonon. The conductivity in grains includes 0.08 W/(m K) of tunnelling, which was calculated again with the walls' scattering added to the modes' widths. The values by axis within one grain include tunnelling.", "By the fitted force constants, the lowest optical mode at Γ is 92 cm⁻¹, moving the atoms mostly perpendicular to c, with 52% of its kinetic energy on K and 43% on Gd; and the lowest mode of the waves that double the cell, at q = (0, 0, 3/2), is 30 cm⁻¹, moving the atoms mostly perpendicular to c, with 55% of its kinetic energy on Te and 45% on Gd. Under 40 cm⁻¹ the fit can be off by tens of cm⁻¹, and can hide a weak instability. A mode can be low because its atoms are heavy, so these shares needn't show which atom is held most loosely.", "A separate calculation of its harmonic spectrum, by frozen waves, found no imaginary mode at its own wavevectors."]}, "run_times": {"this_property": ["Drawing of randomly displaced supercells: 1 s on 4 vCPUs (AMD EPYC).", "r²SCAN+rVV10 single point, 82 runs (spin-polarised): from 11 s (32 atoms, 4 k-points) to 42 s (40 atoms, 8 k-points) on 16 vCPUs (AMD EPYC), summing to 33 min.", "PBEsol single point, 3 runs (8 atoms, spin-polarised): from 7 s (32 k-points) to 23 s (192 k-points) on 4 vCPUs (AMD EPYC), summing to 44 s.", "PBEsol relaxation (8 atoms, 72 k-points, spin-polarised, 5 steps): 12 s on 16 vCPUs (AMD EPYC).", "PBEsol single point with band energies, 2 runs (8 atoms, 140 k-points, spin-polarised): 11 s (bands at 42 k-points) and 12 s (bands at 138 k-points) on 16 vCPUs (AMD EPYC).", "PBEsol DFPT permittivity and Born charges with their ground state (8 atoms, 80 k-points, further k-points of its own for the field's response, spin-polarised): 41 s on 16 vCPUs (AMD EPYC).", "phono3py and FourPhonon, phonon Boltzmann transport with three-phonon scattering and randomly sampled four-phonon processes, after a fit of force constants to given forces (4 atoms, 3,969 three-phonon q-points): 3.7 min on 16 vCPUs (AMD EPYC).", "Together these used 10 vCPU-hours."]}}